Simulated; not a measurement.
{"formula": "LiBa4Sb3O12", "space_group": "Im-3m", "property": "electric field gradients and quadrupole couplings", "method": {"name": "r²SCAN", "program": "dft", "known_error": "In our tests on 74 crystals, 83 quadrupole couplings of various elements lay typically 10% from the measured ones, and within 25% four times in five, though small ones can be far off."}, "notes": ["The gradients are for atoms at rest. Vzz is the tensor's principal value of largest size. A coupling is the size of eQVzz/h, for the isotope's tabulated quadrupole moment Q (Stone, IAEA, INDC(NDS)-0833, 2021). A site's number counts its element's sites in the structure's order.", "Spin–orbit coupling is left out, which can move the gradients at and beside Sb. In our tests it moved some heavy elements' by next to nothing, and Bi's in Bi₂Se₃ by over half.", "The remaining notes are on the crystal's structure and ground state.", "The gap in r²SCAN is typically 20 to 30% too narrow, by our tests."], "values": {"sites": {"Li": {"Vzz_1e21_V_per_m2": 0.0}, "Ba": {"Vzz_1e21_V_per_m2": -2.62, "asymmetry": 0.0, "isotope": "137Ba", "quadrupole_coupling_size_MHz": 15.0, "highest_NQR_line_MHz": 7.49}, "Sb": {"Vzz_1e21_V_per_m2": -30.4, "asymmetry": 0.0, "Vzz_axis": "along ⟨100⟩ (towards a neighbouring O)", "isotope": "121Sb", "quadrupole_coupling_size_MHz": 399, "highest_NQR_line_MHz": 120}, "O1": {"Vzz_1e21_V_per_m2": 11.8, "asymmetry": 0.0, "isotope": "17O", "quadrupole_coupling_size_MHz": 7.32, "highest_NQR_line_MHz": 2.2}, "O2": {"Vzz_1e21_V_per_m2": 11.6, "asymmetry": 0.0, "isotope": "17O", "quadrupole_coupling_size_MHz": 7.16, "highest_NQR_line_MHz": 2.15}}}, "structure": {"cell": {"a": 8.239}, "sites": [["Li", "2a", 0, 0, 0], ["Ba", "8c", 0.25, 0.25, 0.25], ["Sb", "6b", 0, 0.5, 0.5], ["O", "12d", 0.25, 0, 0.5], ["O", "12e", 0.269, 0, 0]], "relaxed_in": "r²SCAN", "starting_structure": "a calculated one from the Materials Project"}, "ground_state": {"method": "r²SCAN", "program": "dft", "energy_above_hull_meV_per_atom": 0, "magnetic_order": "none"}, "notes_on_the_results": {"notes": ["Among the atoms of Sb, Vzz lies along 3 different directions.", "By Löwdin's projections, Sb's p orbital along the axis of Vzz holds 0.60 electrons, and the two across it 0.59 each on average. These counts move charge from anions to cations, so they compare only between sites with like neighbours, and to about 0.03 electron. In our tests an imbalance of under 0.2 electron followed the gradient poorly."]}, "run_times": {"this_property": ["r²SCAN single point with electric field gradients (20 atoms, 6×6×6 k-mesh): 13 s on 4 vCPUs (AMD EPYC).", "r²SCAN single point (20 atoms, 6×6×6 k-mesh): 12 s on 4 vCPUs (AMD EPYC).", "Together these used 1.7 vCPU-minutes."]}}